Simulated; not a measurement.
{"formula": "Zr6NiRu5", "space_group": "Immm", "property": "electric field gradients and quadrupole couplings", "method": {"name": "r²SCAN", "program": "our DFT code", "known_error": "In our tests on 74 crystals, none a known magnet or with a U, 83 quadrupole couplings lay typically 10% from the measured ones, but small ones can be far off, and in four salts with nearly degenerate d orbitals Fe's Mössbauer splittings were mostly 1.6 to 3 times too large."}, "notes": ["The gradients are for atoms at rest. Vzz is the tensor's principal value of largest size. A coupling is the size of eQVzz/h, for the isotope's tabulated quadrupole moment Q (Stone, IAEA, INDC(NDS)-0833, 2021). A site's number counts its element's sites in the structure's order.", "The gradient at Ni is less sure than the known error says. In our repeats of gradients over 0.3 × 10²¹ V/m² that passed our other checks, our DFT code's and VASP's sizes differed by over a quarter at 17 of 48 sites of Ni and 12 of 44 of Ir, against 4% of all others.", "The gradients are those of the magnetic state, whose order, uneven filling of the orbitals or slight distortion can give a site a gradient or an asymmetry that the structure's symmetry forbids. Where it makes a site's atoms differ, the largest is given. An NQR line leaves out the hyperfine field of that order, which would split it.", "The remaining notes are on the crystal's structure and ground state.", "r²SCAN can give a metal moments that are too large, or that the real one lacks, and can choose the wrong order."], "caution": "Some of these results are doubtful; see the notes after them.", "structure": {"cell": {"a": 4.602, "b": 6.505, "c": 13.808}, "sites": [["Zr", "4g", 0, 0.249, 0], ["Zr", "8l", 0, 0.2507, 0.3339], ["Ni", "2b", 0, 0.5, 0.5], ["Ru", "2c", 0.5, 0.5, 0], ["Ru", "4i", 0, 0, 0.1666], ["Ru", "4j", 0.5, 0, 0.3335]], "relaxed_in": "r²SCAN", "starting_structure": "a calculated one from the Alexandria database"}, "values": {"sites": {"Zr1": {"Vzz_1e21_V_per_m2": 2.31, "asymmetry": 0.69, "isotope": "91Zr", "quadrupole_coupling_size_MHz": 9.85, "highest_NQR_line_MHz": 2.74}, "Zr2": {"Vzz_1e21_V_per_m2": 1.64, "asymmetry": 0.49, "isotope": "91Zr", "quadrupole_coupling_size_MHz": 6.96, "highest_NQR_line_MHz": 2.0}, "Ni": {"Vzz_1e21_V_per_m2": -1.12, "asymmetry": 0.02, "Vzz_axis": "along b", "isotope": "61Ni", "quadrupole_coupling_size_MHz": 4.4, "highest_NQR_line_MHz": 2.2}, "Ru1": {"Vzz_1e21_V_per_m2": 1.39, "asymmetry": 0.13, "isotope": "101Ru", "quadrupole_coupling_size_MHz": 15.5, "highest_NQR_line_MHz": 4.62}, "Ru2": {"Vzz_1e21_V_per_m2": 0.65, "asymmetry": 0.54, "isotope": "101Ru", "quadrupole_coupling_size_MHz": 7.21, "highest_NQR_line_MHz": 2.06}, "Ru3": {"Vzz_1e21_V_per_m2": null}}}, "ground_state": {"method": "r²SCAN", "program": "our DFT code", "energy_above_hull_meV_per_atom": 40, "magnetic_order": "antiferromagnetic"}, "notes_on_the_results": {"notes": ["In 10²¹ V/m², Vzz comes out as −0.2 (asymmetry 0.16) at Ru3. That isn't given as a value, since it changes much with the k-points.", "At Ni, a coarser mesh of k-points changes the gradient by 12%.", "By Löwdin's projections, Ni's d orbitals hold 8.76 electrons, and dxy + dx²−y² − (dxz + dyz)/2 − dz² is −0.04, with z along the axis of Vzz. These counts move charge from anions to cations, so they compare only between sites with like neighbours, and to about 0.03 electron. A positive imbalance makes Vzz more positive, but uneven p orbitals, which aren't counted, often outweigh it.", "At Zr1, Zr2, Ru1 and Ru2, a coarser mesh of k-points may change the gradient by up to a quarter, or by 0.04 × 10²¹ V/m² where it is small."]}, "run_times": {"this_property": ["Our DFT code, r²SCAN single point with electric field gradients, 2 runs (24 atoms, spin-polarised): 3.0 min (240 k-points) and 4.9 min (8×8×8 k-mesh) on 16 vCPUs (Intel Xeon).", "Our DFT code, r²SCAN single point (24 atoms, 288 k-points, spin-polarised): 7.4 min on 16 vCPUs (Intel Xeon).", "Together these used 4.1 vCPU-hours."]}}